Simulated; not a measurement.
{"material": "MgAl₂Se₄ on GeS", "family": "stacked monolayers of unlike semiconductors", "design": {"first": "GeS", "second": "MgAl2Se4"}, "what": "The band offsets of one monolayer on another. The barrier for an electron is the second sheet's conduction edge less the first's, and for a hole the first's valence edge less the second's. Where a sheet's two faces are of different elements, the one named last faces the other sheet. A polar sheet's free structure may be given either way up. No sheet's stability was tested. Structures are Cartesian, in Å.", "method": "Each free sheet is relaxed in r²SCAN+rVV10 within its structure type, after a rough relaxation in PBEsol. Its band edges against the vacuum are HSE06's, with r²SCAN's shift by spin–orbit coupling. A slightly strained common cell, relaxed in r²SCAN+rVV10, adds the dipole that joining makes. It stands for a twisted or incommensurate stack, on which the spacing and binding depend. The sheets' mixing of states and screening of each other are left out, as are excitons, and an alloy is one ordered cell. All is in VASP, without spin polarisation.", "check_against_measurements": {"summary": "No barrier for electrons was scored against a measurement in this family. Five between dichalcogenides of Mo, W or Pt were missed by 0.07 eV on average (Baranowski 2017, Li 2021, Catanzaro 2023, Zhao 2024, Zhang 2025). The one that was found for another sheet, from MoS₂ into BN, is converted from two measurements for holes that disagree (Xing 2020, Huberich 2026), and the calculation is 1.3 eV under their mean. The barrier for holes failed its check, mostly through doubtful measurements that it missed by up to 2.8 eV, as from WSe₂ into SnS₂ (Zribi 2019). It was 0.4 to 0.5 eV too small into BN from three dichalcogenides (Ulstrup 2019, Sushko 2020, Magorrian 2022), and 0.4 too large from MoSe₂ into PbI₂ (Xiao 2020). From WS₂ into GaS it is 0.97 eV, against 0.58 for stoichiometric GaS and 0.92 for a sulphur-poor film (Lu 2021). The least change below is a guess from those misses. No binding energy was checked.", "properties": {"barrier for electrons": {"bar": "unchecked", "least_change_taken_as_resolved": "0.6 eV"}}, "failed": {"barrier for holes": "an error in a change of 1.12 eV, against a bar of 0.35 and 1.07 for predicting no change, mostly through three doubtful measurements among nine"}}, "caution": "Some of these results are doubtful; see the notes after them.", "first": {"name": "GeS", "formula": "GeS", "structure_type": "puckered, like black phosphorus", "edges_against_the_facing_vacuum_eV": {"r2SCAN": {"valence": -5.31, "conduction": -3.317}, "HSE06": {"valence": -5.547, "conduction": -3.118}, "HSE06_with_spin_orbit_shift": {"valence": -5.545, "conduction": -3.165}}, "edges_in_this_cell's_zone": ["Γ", "0.68 Å⁻¹ from Γ"], "gap_eV": 2.38, "least_direct_gap_eV": 2.438, "vacuum_rise_from_far_to_facing_side_eV": 0.0, "before_relaxing": {"symbols": ["Ge", "S", "Ge", "S"], "cell": [[3.7125, 0.0, 0.0], [0.0, 4.095, 0.0], [0.0, 0.0, 16.385]], "positions": [[0.0, 0.1638, 9.385], [1.85625, 1.8837, 9.385], [1.85625, 2.2113, 7.0], [0.0, -0.1638, 7.0]]}, "relaxed": {"symbols": ["Ge", "S", "Ge", "S"], "cell": [[3.533215, 0.0, 0.0], [0.0, 4.599905, 0.0], [0.0, 0.0, 16.607049]], "positions": [[3.533215, 0.345989, 9.607049], [1.766607, 1.953964, 9.303468], [1.766607, 2.645942, 7.0], [-0.0, 4.253916, 7.303581]]}}, "second": {"name": "MgAl2Se4", "formula": "MgAl2Se4", "structure_type": "octahedra between two planes of tetrahedra", "edges_against_the_facing_vacuum_eV": {"r2SCAN": {"valence": -5.153, "conduction": -3.225}, "HSE06": {"valence": -5.462, "conduction": -3.23}, "HSE06_with_spin_orbit_shift": {"valence": -5.329, "conduction": -3.228}}, "edges_in_this_cell's_zone": ["Γ", "Γ"], "gap_eV": 2.101, "least_direct_gap_eV": 2.101, "vacuum_rise_from_far_to_facing_side_eV": 0.0, "before_relaxing": {"symbols": ["Mg", "Se", "Se", "Al", "Al", "Se", "Se"], "cell": [[3.92225, 0.0, 0.0], [-1.961125, 3.396768, 0.0], [0.0, 0.0, 23.64387]], "positions": [[0.0, 0.0, 11.821935], [1.961125, 1.132256, 13.259772], [-0.0, 2.264512, 10.384098], [1.961125, 1.132256, 15.570261], [-0.0, 2.264512, 8.073609], [0.0, 0.0, 16.64387], [0.0, 0.0, 7.0]]}, "relaxed": {"symbols": ["Mg", "Se", "Se", "Al", "Al", "Se", "Se"], "cell": [[3.870182, 0.0, 0.0], [-1.935091, 3.351676, 0.0], [0.0, 0.0, 23.573022]], "positions": [[0.0, 0.0, 11.786511], [1.935091, 1.117225, 13.23052], [0.0, 2.234451, 10.342501], [1.935091, 1.117225, 15.516418], [0.0, 2.234451, 8.056604], [0.0, 0.0, 16.573022], [0.0, 0.0, 7.0]]}}, "alignment": "type I, with both carriers lowest in MgAl₂Se₄", "barriers_from_first_into_second_eV": {"electron": -0.191, "hole": -0.088}, "stack": {"principal_strains": [[0.0228, -0.0224], [0.0241, -0.0213]], "spacing_A": 3.499, "rigid_binding_meV_per_A2": 14.19, "rise_of_second_sheet_by_the_dipole_eV": -0.128, "before_relaxing": {"symbols": ["Ge", "S", "Ge", "S", "Ge", "S", "Ge", "S", "Ge", "S", "Ge", "S", "Ge", "S", "Ge", "S", "Ge", "S", "Ge", "S", "Ge", "S", "Ge", "S", "Ge", "S", "Ge", "S", "Ge", "S", "Ge", "S", "Mg", "Se", "Se", "Al", "Al", "Se", "Se", "Mg", "Se", "Se", "Al", "Al", "Se", "Se", "Mg", "Se", "Se", "Al", "Al", "Se", "Se", "Mg", "Se", "Se", "Al", "Al", "Se", "Se", "Mg", "Se", "Se", "Al", "Al", "Se", "Se", "Mg", "Se", "Se", "Al", "Al", "Se", "Se", "Mg", "Se", "Se", "Al", "Al", "Se", "Se", "Mg", "Se", "Se", "Al", "Al", "Se", "Se", "Mg", "Se", "Se", "Al", "Al", "Se", "Se", "Mg", "Se", "Se", "Al", "Al", "Se", "Se"], "cell": [[10.049086, 0.0, 0.0], [-4.583531, 12.936599, 0.0], [0.0, 0.0, 29.879071]], "positions": [[-1.28203, 7.963743, 9.607049], [0.918757, 9.015543, 9.303468], [1.57184, 8.772281, 7.0], [3.772625, 9.82408, 7.303581], [3.059319, 6.346669, 9.607049], [5.260106, 7.398468, 9.303468], [5.913188, 7.155206, 7.0], [-1.935113, 8.207005, 7.303581], [7.400668, 4.729594, 9.607049], [-0.447632, 5.781393, 9.303468], [0.205451, 5.538131, 7.0], [2.406236, 6.58993, 7.303581], [1.69293, 3.112519, 9.607049], [3.893717, 4.164318, 9.303468], [4.5468, 3.921057, 7.0], [6.747585, 4.972855, 7.303581], [6.034279, 1.495444, 9.607049], [8.235066, 2.547243, 9.303468], [8.888148, 2.303982, 7.0], [1.039847, 3.35578, 7.303581], [-4.25699, 12.814968, 9.607049], [2.527328, 0.930168, 9.303468], [3.180411, 0.686907, 7.0], [5.381196, 1.738706, 7.303581], [0.084359, 11.197893, 9.607049], [2.285146, 12.249692, 9.303468], [2.938228, 12.006431, 7.0], [9.722545, 0.121631, 7.303581], [4.425708, 9.580818, 9.607049], [-3.422592, 10.632617, 9.303468], [-2.769509, 10.389356, 7.0], [-0.568724, 11.441155, 7.303581], [7.432563, 2.75732, 18.09256], [5.269961, 3.18854, 16.648551], [6.033883, 1.03244, 19.53657], [5.269961, 3.18854, 14.362653], [6.033883, 1.03244, 21.822467], [7.432563, 2.75732, 13.306049], [7.432563, 2.75732, 22.879071], [5.140797, 9.225619, 18.09256], [2.978196, 9.656839, 16.648551], [3.742117, 7.500739, 19.53657], [2.978196, 9.656839, 14.362653], [3.742117, 7.500739, 21.822467], [5.140797, 9.225619, 13.306049], [5.140797, 9.225619, 22.879071], [4.506039, 5.344639, 18.09256], [2.343438, 5.77586, 16.648551], [3.107359, 3.619759, 19.53657], [2.343438, 5.77586, 14.362653], [3.107359, 3.619759, 21.822467], [4.506039, 5.344639, 13.306049], [4.506039, 5.344639, 22.879071], [3.871281, 1.46366, 18.09256], [1.70868, 1.89488, 16.648551], [-2.11093, 12.675378, 19.53657], [1.70868, 1.89488, 14.362653], [-2.11093, 12.675378, 21.822467], [3.871281, 1.46366, 13.306049], [3.871281, 1.46366, 22.879071], [2.214274, 11.812939, 18.09256], [0.051672, 12.244159, 16.648551], [0.815594, 10.088059, 19.53657], [0.051672, 12.244159, 14.362653], [0.815594, 10.088059, 21.822467], [2.214274, 11.812939, 13.306049], [2.214274, 11.812939, 22.879071], [1.579516, 7.931959, 18.09256], [-0.583086, 8.363179, 16.648551], [0.180836, 6.207079, 19.53657], [-0.583086, 8.363179, 14.362653], [0.180836, 6.207079, 21.822467], [1.579516, 7.931959, 13.306049], [1.579516, 7.931959, 22.879071], [0.944758, 4.05098, 18.09256], [-1.217844, 4.4822, 16.648551], [-0.453922, 2.3261, 19.53657], [-1.217844, 4.4822, 14.362653], [-0.453922, 2.3261, 21.822467], [0.944758, 4.05098, 13.306049], [0.944758, 4.05098, 22.879071], [0.31, 0.17, 18.09256], [8.196485, 0.60122, 16.648551], [4.376875, 11.381719, 19.53657], [8.196485, 0.60122, 14.362653], [4.376875, 11.381719, 21.822467], [0.31, 0.17, 13.306049], [0.31, 0.17, 22.879071], [-1.347008, 10.519279, 18.09256], [-3.509609, 10.950499, 16.648551], [-2.745688, 8.794399, 19.53657], [-3.509609, 10.950499, 14.362653], [-2.745688, 8.794399, 21.822467], [-1.347008, 10.519279, 13.306049], [-1.347008, 10.519279, 22.879071], [-1.981766, 6.638299, 18.09256], [5.904719, 7.06952, 16.648551], [6.668641, 4.913419, 19.53657], [5.904719, 7.06952, 14.362653], [6.668641, 4.913419, 21.822467], [-1.981766, 6.638299, 13.306049], [-1.981766, 6.638299, 22.879071]]}, "relaxed": {"symbols": ["Ge", "S", "Ge", "S", "Ge", "S", "Ge", "S", "Ge", "S", "Ge", "S", "Ge", "S", "Ge", "S", "Ge", "S", "Ge", "S", "Ge", "S", "Ge", "S", "Ge", "S", "Ge", "S", "Ge", "S", "Ge", "S", "Mg", "Se", "Se", "Al", "Al", "Se", "Se", "Mg", "Se", "Se", "Al", "Al", "Se", "Se", "Mg", "Se", "Se", "Al", "Al", "Se", "Se", "Mg", "Se", "Se", "Al", "Al", "Se", "Se", "Mg", "Se", "Se", "Al", "Al", "Se", "Se", "Mg", "Se", "Se", "Al", "Al", "Se", "Se", "Mg", "Se", "Se", "Al", "Al", "Se", "Se", "Mg", "Se", "Se", "Al", "Al", "Se", "Se", "Mg", "Se", "Se", "Al", "Al", "Se", "Se", "Mg", "Se", "Se", "Al", "Al", "Se", "Se"], "cell": [[10.049086, 0.0, 0.0], [-4.583531, 12.936599, 0.0], [0.0, 0.0, 29.679121]], "positions": [[-1.274683, 7.997436, 9.622011], [0.907929, 8.997862, 9.333807], [1.579763, 8.798309, 7.022898], [3.758482, 9.798806, 7.293944], [3.072121, 6.359849, 9.629583], [5.247004, 7.375428, 9.344476], [5.928084, 7.178748, 7.030442], [-1.942049, 8.180258, 7.312256], [7.406453, 4.74839, 9.628155], [-0.464165, 5.75644, 9.346097], [0.210312, 5.563478, 7.030268], [2.38646, 6.56667, 7.323404], [1.705909, 3.124317, 9.594732], [3.891069, 4.131471, 9.327948], [4.564973, 3.945056, 7.02133], [6.742043, 4.950576, 7.318927], [6.049641, 1.517396, 9.622477], [8.230225, 2.518756, 9.326807], [8.890683, 2.328911, 7.01335], [1.023514, 3.330845, 7.292702], [-4.262676, 12.840977, 9.574072], [2.517673, 0.891416, 9.324006], [3.197929, 0.707315, 7.020614], [5.372736, 1.715611, 7.316571], [0.103062, 11.236882, 9.614788], [2.284956, 12.228715, 9.308546], [2.942179, 12.030144, 7.0], [9.707616, 0.094431, 7.260671], [4.427652, 9.613569, 9.607748], [-3.428481, 10.604864, 9.341442], [-2.753972, 10.411182, 7.029486], [-0.576037, 11.413631, 7.307845], [7.437177, 2.753559, 17.904108], [5.254434, 3.229698, 16.445972], [6.059693, 0.990968, 19.338846], [5.263812, 3.185047, 14.157889], [6.030759, 1.034819, 21.625027], [7.442745, 2.736575, 13.109833], [7.418537, 2.779811, 22.676771], [5.146356, 9.221328, 17.903832], [2.964656, 9.697214, 16.44712], [3.768655, 7.459533, 19.339491], [2.971863, 9.651247, 14.159462], [3.739313, 7.503007, 21.625324], [5.159372, 9.200883, 13.118522], [5.126941, 9.248343, 22.676813], [4.503336, 5.335621, 17.901284], [2.322179, 5.821318, 16.455411], [3.125695, 3.583776, 19.342227], [2.345421, 5.781155, 14.168638], [3.10528, 3.620258, 21.627767], [4.516725, 5.326151, 13.100752], [4.492714, 5.36507, 22.679121], [3.885643, 1.482202, 17.903552], [1.69262, 1.934877, 16.459998], [-2.088681, 12.641481, 19.331639], [1.719108, 1.901188, 14.175368], [-2.113588, 12.677139, 21.616586], [3.879056, 1.444438, 13.095982], [3.856929, 1.484117, 22.678577], [2.211317, 11.803941, 17.901054], [0.027718, 12.289133, 16.450607], [0.83415, 10.051759, 19.340352], [0.049065, 12.242615, 14.163162], [0.813371, 10.088241, 21.626588], [2.223589, 11.790884, 13.105301], [2.20082, 11.833111, 22.678467], [1.595854, 7.948397, 17.90367], [-0.600102, 8.400549, 16.453008], [0.202307, 6.173606, 19.331288], [-0.580462, 8.361127, 14.167105], [0.17802, 6.20867, 21.616371], [1.587992, 7.910907, 13.098969], [1.565091, 7.952537, 22.678254], [0.950977, 4.049959, 17.891429], [-1.24064, 4.517088, 16.457116], [-0.42833, 2.287109, 19.337], [-1.217062, 4.480219, 14.171262], [-0.456063, 2.328173, 21.62274], [0.956445, 4.036659, 13.120148], [0.930522, 4.072833, 22.678], [0.297677, 0.174004, 17.883623], [8.16542, 0.63754, 16.45146], [4.39927, 11.343722, 19.335123], [8.190276, 0.599281, 14.165601], [4.373782, 11.386519, 21.620886], [0.329516, 0.149297, 13.139005], [0.297075, 0.191652, 22.676108], [-1.340493, 10.517324, 17.890732], [-3.530375, 10.984962, 16.460117], [-2.719776, 8.755378, 19.337179], [-3.499661, 10.941783, 14.175368], [-2.747763, 8.796294, 21.622875], [-1.3358, 10.49299, 13.104951], [-1.360983, 10.541051, 22.67767], [-1.995677, 6.642441, 17.883762], [5.875014, 7.104586, 16.450039], [6.691001, 4.875262, 19.335579], [5.906272, 7.061263, 14.163639], [6.665352, 4.918206, 21.621207], [-1.968157, 6.612106, 13.111285], [-1.99469, 6.659902, 22.676292]]}}, "notes_on_the_results": {"warnings": ["One barrier is too near zero for this method to settle the type of alignment."]}, "run_times": ["r²SCAN+rVV10 relaxation of a free sheet in VASP, on 9×8 k-points (4 atoms): 2,018 s on 16 vCPUs (AMD EPYC).", "r²SCAN and HSE06 bands of a free sheet in VASP, on 14×10 k-points (4 atoms): 404 s on 16 vCPUs (AMD EPYC).", "r²SCAN bands of a free sheet with spin–orbit coupling in VASP, on 42×30 k-points (4 atoms): 2,866 s on 16 vCPUs (AMD EPYC).", "r²SCAN+rVV10 relaxation of a free sheet in VASP, on 8×8 k-points (7 atoms): 272 s on 16 vCPUs (AMD EPYC).", "r²SCAN and HSE06 bands of a free sheet in VASP, on 12×12 k-points (7 atoms): 394 s on 16 vCPUs (AMD EPYC).", "r²SCAN bands of a free sheet with spin–orbit coupling in VASP, on 24×24 k-points (7 atoms): 183 s on 16 vCPUs (AMD EPYC).", "r²SCAN+rVV10 search for the stack's spacing in VASP, on 2×2 k-points (102 atoms): 2,703 s on 60 vCPUs (Intel Xeon).", "r²SCAN+rVV10 relaxation of the stack in VASP, on 2×2 k-points (102 atoms): 2,888 s on 60 vCPUs (Intel Xeon).", "r²SCAN+rVV10 energy and dipole of the stack in VASP, on 2×2 k-points (102 atoms): 993 s on 60 vCPUs (AMD EPYC).", "r²SCAN+rVV10 energy and dipole of the stack's lower sheet in VASP, on 2×2 k-points (32 atoms): 531 s on 60 vCPUs (Intel Xeon).", "r²SCAN+rVV10 energy and dipole of the stack's upper sheet in VASP, on 2×2 k-points (70 atoms): 624 s on 60 vCPUs (Intel Xeon)."]}